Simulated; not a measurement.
{"property": "hyperfine couplings of a paramagnetic defect, as ESR and ENDOR would see them", "host": "polar orthorhombic HfO₂", "formula": "HfO2", "defect": "C on a site of O next to Zr on a site of Hf", "symbol": "C_O–Zr_Hf", "charge": 3, "spin_S": "1/2", "lies_on": "site 2 of O's 2 kinds (4 Hf at a mean 2.18 Å in the crystal)", "method": "Every coupling is calculated by DFT, and not measured, in the plane-wave PAW program VASP 6.6.1 (a patched build), with the tensors as in Szász, Hornos, Marsman and Gali (Phys. Rev. B 88, 075202). Each is under its method's name: the screened hybrid HSE06; DD-PBE0, an unscreened hybrid with a share of 1/ε∞ = 0.212 of exact exchange (with ε∞ from r²SCAN in our DFT code); the meta-GGA r²SCAN; or the GGA PBEsol. With less exact exchange a trapped carrier tends to spread further. The cell has 144 sites, on r²SCAN's lattice from our DFT code, with the Γ point alone, a cutoff of 400 eV and the PAW files C, Hf_sv, O and Zr_sv_GW. The starting structure and the spin came from an earlier search over sites, shapes and spins, in r²SCAN and HSE06 in our DFT code. HSE06 relaxed it at that spin, aiming at forces under 0.05 eV/Å. Each method was then made self-consistent at that one structure and spin, from HSE06's orbitals. The contact term includes VASP's perturbative term for the core's polarisation at C and O, which VASP finds with a GGA's potential in every method. It leaves out the frozen core's polarisation at Hf and Zr. No quadrupole coupling is given for Hf, as the field gradient there depends too much on the PAW file or on spin–orbit coupling. The calculation is scalar-relativistic, with no spin–orbit coupling, and so has no g shift and no orbital term. It has no vibrations either. Nuclear spins, moments and abundances are from EasySpin's table, after Stone (IAEA INDC(NDS)-0658 and 0650).", "lab_check": "For nuclei other than transition-metal guests' own, the method passed its check against 73 measured couplings of 45 centres: HSE06's median error in a coupling's size was 7%, with 65 within 30%. DD-PBE0's was 7%, r²SCAN's 10% and PBEsol's 19%. HSE06's median error in 16 measured quadrupole couplings' sizes was 8%, and 58 of 71 centres had the point group of their source's model. Signs weren't checked, and many of the measured values were read from abstracts or from others' tables. Another 8 measured centres have no finished calculation.", "known_error": "In tests in HSE06 on a few centres, the largest coupling of the atom with the most spin changed by up to 7% in a cell twice as large (5 centres, in SiC, AlN, Si₃N₄ and HfO₂), by up to 3% with a higher cutoff and finer grids (9 centres), and by under 1% when relaxed further (10). In the first two of those tests, weaker couplings changed by up to 11% and 6%. All of those were at the Γ point. For five more centres in smaller cells of InGaZnO₄, In₂O₃ and ZnO, three of them at a mean-value point, the higher cutoff and finer grids changed none by over 4%. In narrower gaps the spin reaches further, and the errors are larger: for Se⁺ in Si, in PBEsol, 512 sites on a mesh changed the nearest Si's coupling by about 20%, and a weaker one by over a factor of two. Each PAW file was tested on a few small radicals or free ions, against all-electron X2C in PySCF in the same functional, with the coupling's operator by our own code. Each isotope below has VASP's error in a for the worst test with s-like spin, and for the worst with pure p or d spin, whose a comes from polarisation alone, where there was such a test. Those errors are percentages of the all-electron HSE06 value, and a positive one lies on the side away from zero. With p or d spin, much of r²SCAN's and PBEsol's difference from HSE06 in a is this error in the core's treatment, so b and the atoms' spins compare the functionals more fairly. The field gradients weren't tested in that way. Quadrupole couplings of B, Zn, Ga, Ge and In may be somewhat off. Searching 61 defects again, with three times the random moves, found a lower state at 7 of their 183 stable charges (4%).", "definitions": "Couplings are for H = S·A·I, with the state's whole spin S, and include the sign of the isotope's magnetic moment. The isotropic part a is the contact term. The axial part b is half of the dipolar principal value of largest size, so an axial tensor has a + 2b along its axis and a − b across it. At g = 2, 28.0 MHz splits a line by 1 mT. Vzz is the electric field gradient's principal value of largest size, and η is |Vxx − Vyy|/|Vzz|. In the methods other than HSE06, b and Vzz are from the principal values whose axes lie nearest to HSE06's. An atom's spin is the net spin, in electrons, of all the space that is nearer to it than to any other atom, so a vacancy's is shared among its neighbours. The parts by angular momentum are those within its PAW sphere, which misses much of a diffuse orbital and can take in some of a neighbour's. Places are in Å from the defect's middle. They and the axes are in the Cartesian frame of the primitive cell below. A small v is a vacancy.", "notes": ["A small a of Zr is rough, and wasn't used in finding the point group. The couplings were calculated with VASP's fine grid doubled. ", "In the search for starts this host's cell held electrons even around isovalent Zr, so a weakly held electron may be partly the host's own."], "structure_in_HSE06": {"in_words": "One C lies between the sites, with 2 O at 1.39 Å and 3 Hf at 2.25 to 2.72 Å. One Zr lies 0.40 Å from a 7-fold site of Hf, with 7 O at 1.97 to 2.62 Å. A 4-fold site of O is empty, 1.55 Å from the C and 2.53 Å from the Zr. Those two atoms are 3.44 Å apart.", "atoms_as_element_x_y_z_spin": ["C 0.21 -1.52 -0.27 0.58", "Zr -0.72 1.57 0.90 0.00", "O 1.09 -2.60 -0.15 0.09", "O -1.07 -2.00 -0.04 0.09", "O -1.45 3.08 -0.14 0.00", "O 0.03 2.40 2.57 0.00", "O -1.95 0.27 1.93 0.00", "O 1.09 2.16 -0.08 0.00", "Hf -0.97 -1.02 -2.12 0.07", "O 0.70 0.06 1.89 0.04", "Hf 1.77 1.42 -1.90 0.00", "Hf 2.19 -0.98 0.82 0.06", "O 0.67 -0.02 -3.02 0.00", "O -2.02 0.26 -0.66 0.00", "O 2.99 0.29 -0.61 0.00", "O -2.50 2.89 2.30 0.00", "O -0.01 -2.74 -2.66 0.01", "Hf -0.56 -3.93 0.74 0.01", "O 0.04 -2.71 2.39 0.00"]}, "spin_on_all_atoms_by_element": {"HSE06": {"C": 0.58, "Hf": 0.16, "O": 0.27, "Zr": 0.0}, "DD-PBE0": {"C": 0.57, "Hf": 0.16, "O": 0.27, "Zr": 0.0}, "r²SCAN": {"C": 0.57, "Hf": 0.16, "O": 0.27, "Zr": 0.0}, "PBEsol": {"C": 0.52, "Hf": 0.18, "O": 0.3, "Zr": 0.0}}, "isotopes": {"¹³C": {"I": "1/2", "γ/2π_MHz/T": 10.708, "natural_abundance_percent": 1.07, "tests_on_radicals": {"with s-like spin": {"all_electron_a_in_HSE06_MHz": 288, "VASP's_error_percent": {"HSE06": 1, "r²SCAN": 9, "PBEsol": 5}}, "with pure p spin": {"all_electron_a_in_HSE06_MHz": 83.2, "VASP's_error_percent": {"HSE06": 5, "r²SCAN": 40, "PBEsol": 19}}, "VASP's_error_in_b_in_HSE06_percent": 3}}, "⁹¹Zr": {"I": "5/2", "γ/2π_MHz/T": -3.975, "Q_barn": -0.176, "natural_abundance_percent": 11.22, "tests_on_radicals": {"with pure d spin": {"all_electron_a_in_HSE06_MHz": 241, "VASP's_error_percent": {"HSE06": 16, "r²SCAN": 58}}, "with s-like spin": {"all_electron_a_in_HSE06_MHz": -255, "VASP's_error_percent": {"HSE06": -12, "r²SCAN": -9, "PBEsol": -10}}, "VASP's_error_in_b_in_HSE06_percent": 0}}, "¹⁷⁷Hf": {"I": "7/2", "γ/2π_MHz/T": 1.728, "Q_barn": 3.37, "natural_abundance_percent": 18.6, "tests_on_radicals": {"with pure d spin": "none", "with s-like spin": {"all_electron_a_in_HSE06_MHz": 511, "VASP's_error_percent": {"HSE06": 10, "r²SCAN": 10, "PBEsol": 12}}, "VASP's_error_in_b_in_HSE06_percent": -7}}, "¹⁷O": {"I": "5/2", "γ/2π_MHz/T": -5.774, "Q_barn": -0.0256, "natural_abundance_percent": 0.038, "tests_on_radicals": {"with s-like spin": {"all_electron_a_in_HSE06_MHz": -275, "VASP's_error_percent": {"HSE06": 3, "r²SCAN": 15, "PBEsol": 6}}, "with pure p spin": {"all_electron_a_in_HSE06_MHz": -58.8, "VASP's_error_percent": {"HSE06": 5, "r²SCAN": 69, "PBEsol": 19}}, "VASP's_error_in_b_in_HSE06_percent": 2}}}, "about_the_shells": "No symmetry was imposed on the runs. The approximate point group has those of the crystal's operations that keep the nearby atoms within 0.07 Å (0.2 Å in a flexible network, if its bonds match), and the main spins and their couplings within 15%, in HSE06 or on a mesh if one was run. Spins and tensors are averaged over it, since the supercell and its k-point often have less symmetry than the defect. Where they split like nuclei by more than that, the group found is too low. A shell is the nuclei of one element that lie about as far from the defect's middle and whose principal values match within about 5% of the largest, by symmetry or by chance. Its values are their mean, and its place, neighbours and axis are those of one of them. Only the defect's own atoms, those with the most spin and the most strongly coupled are given, and none that lies nearly as close to the defect's image in the next cell. The values are for one frozen structure, whose spin can be gathered on fewer atoms than ESR finds. A real centre that hops or tunnels between like distortions shows their average, and one on another of the host's sites may differ.", "approximate_point_group": "C1", "shells": [{"nucleus": "¹³C", "count": 1, "role": "the defect's own and the one with the most spin in HSE06", "place_Å": "0.21 -1.52 -0.28", "neighbours": "2 O at 1.39 Å and 3 Hf at 2.25 to 2.72 Å", "spin_on_each_atom": {"HSE06": 0.577, "DD-PBE0": 0.572, "r²SCAN": 0.574, "PBEsol": 0.522}, "spin_in_its_sphere_in_HSE06": {"s": 0.022, "p": 0.325}, "isotropic_a_MHz": {"HSE06": 79.8, "DD-PBE0": 76.0, "r²SCAN": 133, "PBEsol": 56.5}, "core's_part_of_a_in_HSE06_MHz": -72.9, "axial_b_MHz": {"HSE06": 65.1, "DD-PBE0": 64.5, "r²SCAN": 67.7, "PBEsol": 57.5}, "principal_values_in_HSE06_MHz": [210, 16.6, 13.0], "axis_of_b_in_HSE06": "0.18 0.24 0.95"}, {"nucleus": "⁹¹Zr", "count": 1, "role": "the defect's own", "place_Å": "-0.72 1.57 0.90", "from_the_nearest_atom_with_the_most_spin_Å": 3.44, "neighbours": "7 O at 1.97 to 2.62 Å", "spin_on_each_atom": {"HSE06": -0.001, "DD-PBE0": -0.001, "r²SCAN": -0.001, "PBEsol": -0.001}, "isotropic_a_MHz": {"HSE06": 0.52, "DD-PBE0": 0.48, "r²SCAN": 0.29, "PBEsol": 0.45}, "axial_b_MHz": {"HSE06": -0.14, "DD-PBE0": -0.14, "r²SCAN": -0.14, "PBEsol": -0.14}, "principal_values_in_HSE06_MHz": [0.69, 0.62, 0.25], "axis_of_b_in_HSE06": "0.13 0.62 0.77", "quadrupole_coupling_eQVzz/h_MHz": {"HSE06": -77.1, "DD-PBE0": -77.1, "r²SCAN": -77.2, "PBEsol": -76.1}, "η_in_HSE06": 0.9}, {"nucleus": "¹⁷⁷Hf", "count": 1, "place_Å": "-0.97 -1.02 -2.12", "from_the_nearest_atom_with_the_most_spin_Å": 2.25, "neighbours": "6 O at 2.02 to 2.29 Å and 1 C at 2.25 Å", "spin_on_each_atom": {"HSE06": 0.074, "DD-PBE0": 0.074, "r²SCAN": 0.073, "PBEsol": 0.076}, "spin_in_its_sphere_in_HSE06": {"s": 0.001, "p": 0.006, "d": 0.065}, "isotropic_a_MHz": {"HSE06": 45.8, "DD-PBE0": 45.2, "r²SCAN": 42.0, "PBEsol": 38.6}, "axial_b_MHz": {"HSE06": 10.9, "DD-PBE0": 11.0, "r²SCAN": 10.4, "PBEsol": 10.5}, "principal_values_in_HSE06_MHz": [67.7, 36.0, 33.6], "axis_of_b_in_HSE06": "0.84 -0.05 0.54"}, {"nucleus": "¹⁷O", "count": 1, "place_Å": "-1.07 -2.00 -0.04", "from_the_nearest_atom_with_the_most_spin_Å": 1.39, "neighbours": "1 C at 1.39 Å and 3 Hf at 2.14 to 2.46 Å", "spin_on_each_atom": {"HSE06": 0.091, "DD-PBE0": 0.091, "r²SCAN": 0.087, "PBEsol": 0.093}, "spin_in_its_sphere_in_HSE06": {"s": 0.001, "p": 0.059}, "isotropic_a_MHz": {"HSE06": -10.1, "DD-PBE0": -9.24, "r²SCAN": -18.7, "PBEsol": -3.72}, "core's_part_of_a_in_HSE06_MHz": 11.2, "axial_b_MHz": {"HSE06": -15.6, "DD-PBE0": -15.6, "r²SCAN": -14.5, "PBEsol": -14.9}, "principal_values_in_HSE06_MHz": [-41.3, 6.28, 4.84], "axis_of_b_in_HSE06": "-0.09 0.14 0.99", "quadrupole_coupling_eQVzz/h_MHz": {"HSE06": -6.77, "DD-PBE0": -6.73, "r²SCAN": -6.77, "PBEsol": -6.21}, "η_in_HSE06": 0.45}, {"nucleus": "¹⁷O", "count": 1, "place_Å": "1.09 -2.60 -0.15", "from_the_nearest_atom_with_the_most_spin_Å": 1.39, "neighbours": "1 C at 1.39 Å and 3 Hf at 2.19 to 2.30 Å", "spin_on_each_atom": {"HSE06": 0.086, "DD-PBE0": 0.087, "r²SCAN": 0.085, "PBEsol": 0.09}, "spin_in_its_sphere_in_HSE06": {"s": 0.002, "p": 0.055}, "isotropic_a_MHz": {"HSE06": -11.7, "DD-PBE0": -11.0, "r²SCAN": -20.3, "PBEsol": -6.13}, "core's_part_of_a_in_HSE06_MHz": 10.3, "axial_b_MHz": {"HSE06": -14.7, "DD-PBE0": -14.6, "r²SCAN": -13.9, "PBEsol": -14.1}, "principal_values_in_HSE06_MHz": [-41.0, 4.01, 1.81], "axis_of_b_in_HSE06": "-0.04 0.41 0.91", "quadrupole_coupling_eQVzz/h_MHz": {"HSE06": -6.66, "DD-PBE0": -6.63, "r²SCAN": -6.66, "PBEsol": -6.16}, "η_in_HSE06": 0.32}, {"nucleus": "¹⁷⁷Hf", "count": 1, "place_Å": "1.75 -3.78 -1.99", "from_the_nearest_atom_with_the_most_spin_Å": 3.22, "neighbours": "7 O at 2.03 to 2.28 Å", "spin_on_each_atom": {"HSE06": 0.011, "DD-PBE0": 0.011, "r²SCAN": 0.012, "PBEsol": 0.014}, "spin_in_its_sphere_in_HSE06": {"s": 0.001, "p": 0.001, "d": 0.009}, "isotropic_a_MHz": {"HSE06": 29.5, "DD-PBE0": 29.9, "r²SCAN": 30.1, "PBEsol": 33.0}, "axial_b_MHz": {"HSE06": 1.89, "DD-PBE0": 1.92, "r²SCAN": 1.78, "PBEsol": 2.11}, "principal_values_in_HSE06_MHz": [33.2, 27.8, 27.3], "axis_of_b_in_HSE06": "-0.36 0.69 0.62"}, {"nucleus": "¹⁷O", "count": 1, "place_Å": "0.70 0.06 1.89", "from_the_nearest_atom_with_the_most_spin_Å": 2.73, "neighbours": "3 Hf at 2.10 to 2.32 Å and 1 Zr at 2.29 Å", "spin_on_each_atom": {"HSE06": 0.037, "DD-PBE0": 0.037, "r²SCAN": 0.038, "PBEsol": 0.042}, "spin_in_its_sphere_in_HSE06": {"s": 0.002, "p": 0.024}, "isotropic_a_MHz": {"HSE06": -17.6, "DD-PBE0": -17.3, "r²SCAN": -20.2, "PBEsol": -15.5}, "core's_part_of_a_in_HSE06_MHz": 4.0, "axial_b_MHz": {"HSE06": -5.39, "DD-PBE0": -5.44, "r²SCAN": -5.77, "PBEsol": -5.84}, "principal_values_in_HSE06_MHz": [-28.4, -12.4, -12.1], "axis_of_b_in_HSE06": "0.39 0.55 0.73", "quadrupole_coupling_eQVzz/h_MHz": {"HSE06": -0.74, "DD-PBE0": -0.75, "r²SCAN": -0.79, "PBEsol": -0.74}, "η_in_HSE06": 0.72}, {"nucleus": "¹⁷⁷Hf", "count": 1, "place_Å": "2.19 -0.98 0.82", "from_the_nearest_atom_with_the_most_spin_Å": 2.32, "neighbours": "6 O at 2.04 to 2.19 Å and 1 C at 2.32 Å", "spin_on_each_atom": {"HSE06": 0.058, "DD-PBE0": 0.059, "r²SCAN": 0.057, "PBEsol": 0.064}, "spin_in_its_sphere_in_HSE06": {"s": 0.001, "p": 0.002, "d": 0.052}, "isotropic_a_MHz": {"HSE06": 9.28, "DD-PBE0": 9.54, "r²SCAN": 4.99}, "axial_b_MHz": {"HSE06": 4.71, "DD-PBE0": 4.73, "r²SCAN": 4.23, "PBEsol": 4.5}, "principal_values_in_HSE06_MHz": [18.7, 6.28, 2.86], "axis_of_b_in_HSE06": "0.91 -0.21 0.37"}], "agreement_between_methods": {"about": "Each is against HSE06. The overlap is 1 − Σ|s − s′|/Σ(|s| + |s′|) over all atoms, and is 1 where their spins are the same. The counts and the mean are over the shells above that have a principal value of 5 MHz or more in HSE06, and the mean is of the changes' sizes, in the principal value whose axis lies nearest to that of HSE06's largest. DD-PBE0 has nearly HSE06's share of exact exchange in this host, so their agreement is little test.", "DD-PBE0": {"overlap_of_the_atoms'_spins": 0.99, "shells_with_the_same_sign_of_a": "7 of 7", "same_strongest_shell": true, "mean_change_in_the_largest_principal_value_percent": 2}, "r²SCAN": {"overlap_of_the_atoms'_spins": 0.99, "shells_with_the_same_sign_of_a": "7 of 7", "same_strongest_shell": true, "mean_change_in_the_largest_principal_value_percent": 16}, "PBEsol": {"overlap_of_the_atoms'_spins": 0.95, "shells_with_the_same_sign_of_a": "7 of 7", "same_strongest_shell": true, "mean_change_in_the_largest_principal_value_percent": 12}}, "host_crystal": {"space_group": "Pca2_1", "primitive_cell_Å": ["0.0000 5.0301 0.0000", "0.0000 0.0000 5.0588", "5.2461 0.0000 0.0000"], "supercell_matrix": [[-2, 1, -1], [1, -2, -1], [-1, -2, 1]], "nearest_image_Å": 12.4}, "run_times": ["a rough start in PBEsol or PBEsol+U, an HSE06 relaxation, and the couplings in HSE06 and then in the three other methods, in VASP (144 atoms): 13,970 s on 16 vCPUs (AMD EPYC)."]}